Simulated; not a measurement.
{"formula": "LaInMo2O8", "space_group": "P-3m1", "property": "band gap", "method": {"name": "HSE06, without phonons or spin–orbit coupling, but for the values that name the coupling", "program": "dft"}, "structure": {"cell": {"a": 6.108, "c": 7.619}, "sites": [["La", "1a", 0, 0, 0], ["In", "1b", 0, 0, 0.5], ["Mo", "2d", "1/3", "2/3", 0.2798], ["O", "2d", "1/3", "2/3", 0.5054], ["O", "6i", 0.1739, 0.8261, 0.2026]], "relaxed_in": "r²SCAN+U (U = 2.7 eV on Mo)", "starting_structure": "a calculated one from the Open Quantum Materials Database"}, "values": {"band_gap_eV": 4.06, "gap_type": "direct", "valence_top_at": "A", "conduction_bottom_at": "A", "least_direct_gap_eV": 4.06, "band_gap_with_spin_orbit_eV": 4.04}, "ground_state": {"method": "r²SCAN+U", "program": "dft", "energy_above_hull_meV_per_atom": 190, "band_gap_eV": 3.4, "magnetic_order": "none"}, "notes_on_the_results": {"notes": ["The gap with spin–orbit coupling is HSE06's, less the 0.02 eV that the coupling takes from the gap in r²SCAN on this structure."], "on_the_method": {"known_error": "In our tests on 35 oxides of early transition metals to which it gave over 4 eV, HSE06's gap was always wider than the measured one, mostly an edge of absorption, by 1.0 eV on average."}}, "run_times": {"this_property": ["HSE06 single point with band energies (12 atoms, 18 k-points, bands at 2 k-points): 12 s on 16 vCPUs (AMD EPYC).", "r²SCAN single point, 2 runs (12 atoms): 6 s (36 k-points) and 8 s (144 k-points) on 4 vCPUs (AMD EPYC).", "r²SCAN single point with band energies, 2 runs (12 atoms, 36 k-points): 5 s (bands at 4 k-points) and 7 s (bands at 38 k-points) on 4 vCPUs (AMD EPYC).", "r²SCAN+SOC single point with band energies (12 atoms, 36 k-points, with a search for the band edges over many further k-points): 10 s on 16 vCPUs (AMD EPYC).", "Together these used 7.6 vCPU-minutes.", "Of these, the runs added for a hybrid functional (methods run: HSE06) used 3.2 vCPU-minutes.", "Of these, the runs added for a study of the band edges with spin–orbit coupling (methods run: r²SCAN, r²SCAN+SOC) used 4.4 vCPU-minutes.", "A calculation may also rest on runs that weren't added for it."]}}